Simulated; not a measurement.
{"formula": "Be2SiO4", "space_group": "R-3", "property": "band gap under pressure", "method": {"name": "r²SCAN, from cells of slightly less and more volume with the shape and atoms relaxed, at 0 K", "program": "dft", "known_error": "In our tests of r²SCAN on nine mostly stiff crystals without moments, the gap's dE/d ln V was on average 1.0 eV from the measured one and its dE/dP 7 meV per GPa, though a soft crystal's error per GPa can be many times that."}, "notes": ["The remaining notes are on the crystal's structure and ground state.", "The gap in r²SCAN is typically 20 to 30% too narrow, by our tests."], "values": {"gap_slope_with_pressure_meV_per_GPa": 30.0, "gap_slope_with_log_volume_eV": -5.72, "least_direct_gap_slope_with_log_volume_eV": -5.66, "hydrostatic_bulk_modulus_GPa": 191}, "measured": ["The measured bulk modulus is 212.8 GPa (quoted by Singh et al., ChemPhysChem, 2024).", "Crystals usually soften as they warm, so a modulus that is measured at room temperature tends to lie below the true one at 0 K.", "Measured: bulk modulus 212.8 GPa (phenacite, single crystal, 298 K, adiabatic).", "Measured: bulk modulus 201 GPa (high-pressure X-ray diffraction).", "Measured: bulk modulus 201 GPa (phenakite, single crystal, isothermal, single-crystal XRD compression)."], "structure": {"cell": {"a": 12.465, "c": 8.241}, "sites": [["Be", "18f", 0.0156, 0.21, 0.4156], ["Be", "18f", 0.0174, 0.2117, 0.0844], ["Si", "18f", 0.0159, 0.2115, 0.7499], ["O", "18f", 0, 0.6671, 0.5834], ["O", "18f", 0.0868, 0.2089, 0.5847], ["O", "18f", 0.0881, 0.2095, 0.2498], ["O", "18f", 0.0877, 0.2098, 0.9152]], "relaxed_in": "r²SCAN", "starting_structure": "a measured one from the Crystallography Open Database"}, "ground_state": {"method": "r²SCAN", "program": "dft", "energy_above_hull_meV_per_atom": 0, "band_gap_eV": 6.7, "magnetic_order": "none"}, "notes_on_the_results": {"notes": ["With 2% less and more volume (steps of 0.02 in ln V), and the shape and atoms relaxed, the pressure changes by +3.96 and −3.66 GPa, which is a bulk modulus of 191 GPa. Each 1% of volume changes a by 0.34% and c by 0.32%.", "The r²SCAN gap changes by +113 meV when squeezed and by −116 meV when stretched, so dE/d ln V is −5.72 eV and dE/dP is 30.0 meV per GPa.", "The least direct gap changes by +111 meV when squeezed and by −115 meV when stretched, so its dE/d ln V is −5.66 eV and its dE/dP is 29.7 meV per GPa."]}, "run_times": {"this_property": ["r²SCAN relaxation in a fixed cell, 5 runs (42 atoms, 5×5×5 k-mesh): from 14 s (2 steps) to 35 s (3 steps) on 16 vCPUs, summing to 1.8 min.", "r²SCAN single point with band energies, 3 runs (42 atoms, 3×3×3 k-mesh, bands at 16 k-points): 7 to 9 s each on 16 vCPUs (AMD EPYC), summing to 24 s.", "Together these used 35 vCPU-minutes."]}}